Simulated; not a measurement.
{"series": "Loss of Cl from BClₙ(NMe2)₃₋ₙ as a radical, in the gas", "what_changes": "the number of Cl ligands, n", "about": "These values are gathered from the members' own records, and the series may have further members that aren't given here. A pair of members is compared in the methods that have both. The methods disagree on it if two put it in opposite orders, each by more than any stated margin, and it's otherwise too close to tell if one is within that margin. Signs are counted likewise. A percentage is null where the mean size is within the margin. Agreement between methods doesn't show that they're right.", "quantities": [{"quantity": "the reaction's enthalpy at 298 K, in kJ/mol", "methods_and_checks": ["Single points, in Gaussian bases, on PBE0-D3(BJ) structures, with shared vibrational and spin–orbit terms. CCSD(T) is in a triple-zeta basis, with MP2's correction to quadruple zeta. A member may never have been made. The check that follows covers only the members that are marked as within it. On 36 measured main-group bond enthalpies (nearly all to H, halogens or alkyls, and none of them to Ga or In), ωB97M-V is off by a mean of 10 kJ/mol (3.1%), and passes the marks that were set beforehand."], "members": [{"member": "BCl(NMe2)2", "ωB97M-V": 518.2, "PBE0-D3(BJ)": 499.4, "r²SCAN-D4": 493.4, "ωB97M(2)": 511.2, "CCSD(T)": 503.7}, {"member": "BCl2(NMe2)", "ωB97M-V": 510.6, "PBE0-D3(BJ)": 493.4, "r²SCAN-D4": 485.9, "ωB97M(2)": 503.6, "CCSD(T)": 495.3}, {"member": "BCl3", "ωB97M-V": 503.8, "PBE0-D3(BJ)": 488.6, "r²SCAN-D4": 481.4, "ωB97M(2)": 497.6, "CCSD(T)": 488.1}], "agreement": {"margin": 4.0, "all methods": {"on_each_member's_sign": {"agree": 3, "disagree": 0}, "on_each_pair's_order": {"agree": 3, "disagree": 0}}, "PBE0-D3(BJ) against ωB97M-V": {"on_each_member's_sign": {"agree": 3, "disagree": 0}, "on_each_pair's_order": {"agree": 3, "disagree": 0}, "mean_difference": -17.1, "mean_absolute_difference_as_percent_of_the_mean_size": 3.3, "mean_absolute_difference_in_changes_between_members_as_percent_of_their_mean_size": 25.0}, "r²SCAN-D4 against ωB97M-V": {"on_each_member's_sign": {"agree": 3, "disagree": 0}, "on_each_pair's_order": {"agree": 3, "disagree": 0}, "mean_difference": -24.0, "mean_absolute_difference_as_percent_of_the_mean_size": 4.7, "mean_absolute_difference_in_changes_between_members_as_percent_of_their_mean_size": 16.7}, "ωB97M(2) against ωB97M-V": {"on_each_member's_sign": {"agree": 3, "disagree": 0}, "on_each_pair's_order": {"agree": 3, "disagree": 0}, "mean_difference": -6.73, "mean_absolute_difference_as_percent_of_the_mean_size": 1.3, "mean_absolute_difference_in_changes_between_members_as_percent_of_their_mean_size": 5.6}, "CCSD(T) against ωB97M-V": {"on_each_member's_sign": {"agree": 3, "disagree": 0}, "on_each_pair's_order": {"agree": 3, "disagree": 0}, "mean_difference": -15.2, "mean_absolute_difference_as_percent_of_the_mean_size": 3.0, "mean_absolute_difference_in_changes_between_members_as_percent_of_their_mean_size": 8.3}}}, {"quantity": "the length of the bond that breaks, in Å", "methods_and_checks": ["Relaxed in PBE0-D3(BJ), in the DFT code. On 33 measured gas-phase bond lengths, PBE0-D3(BJ) is off by a mean of 0.009 Å (0.5%), and passes the marks that were set beforehand."], "members": [{"member": "BCl(NMe2)2", "PBE0-D3(BJ)": 1.804}, {"member": "BCl2(NMe2)", "PBE0-D3(BJ)": 1.769}, {"member": "BCl3", "PBE0-D3(BJ)": 1.737}]}]}